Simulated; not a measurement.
{"formula": "SrMoSiO5", "space_group": "C2/c", "property": "band gap", "method": {"name": "HSE06, without phonons or spin–orbit coupling", "program": "dft", "known_error": "In our one test on a magnet of a 4d or 5d metal HSE06's gap was about 2 eV wider than the measured one, and in 44 magnetic insulators of 3d metals it missed by 0.7 eV on average."}, "notes": ["Those differ slightly, which adds to the error of any difference between the runs, and can by itself fail a check.", "Whether the gap is direct is judged in the zone of the magnetic cell, which is twice as large as the crystal's primitive cell and folds its bands.", "An atomic sphere holds only a third to three quarters of a 4d or 5d ion's spin.", "The remaining notes are on the crystal's structure and ground state.", "The gap in r²SCAN+U may be too narrow, but a U on Mo or W can also open a gap in a crystal that is really a metal.", "r²SCAN+U can choose the wrong magnetic order, or give one to a crystal that really has none."], "caution": "Some of these results are doubtful; see the notes after them.", "values": {"band_gap_eV": 1.28, "gap_type": "indirect, but nearly direct", "least_direct_gap_eV": 1.3, "sizes_of_the_largest_moments_within_atomic_spheres_μB": {"Mo": 1.03}}, "structure": {"cell": {"a": 6.795, "b": 9.088, "c": 7.295, "beta": 114.25}, "sites": [["Sr", "4e", 0, 0.3338, 0.25], ["Mo", "4a", 0, 0, 0], ["Si", "4e", 0, 0.6852, 0.25], ["O", "4e", 0, 0.0629, 0.25], ["O", "8f", 0.0975, 0.2145, 0.6197], ["O", "8f", 0.1838, 0.4258, 0.9045]], "relaxed_in": "r²SCAN+U (U = 2.7 eV on Mo)", "starting_structure": "a calculated one from the Alexandria database"}, "ground_state": {"method": "r²SCAN+U", "program": "dft", "energy_above_hull_meV_per_atom": 2, "band_gap_eV": 1.04, "magnetic_order": "antiferromagnetic"}, "notes_on_the_results": {"notes": ["HSE06 can hold up moments and open a false gap in a compound of a 4d or 5d metal that is really a metal, as many ruthenates and molybdates are."]}, "run_times": {"this_property": ["HSE06 single point with band energies (32 atoms, 3×3×3 k-mesh, bands at 11 k-points, spin-polarised): 2.0 min on 16 vCPUs (AMD EPYC).", "PBEsol+U single point, 2 runs (32 atoms, 8 k-points, spin-polarised): 11 to 13 s each on 4 vCPUs (AMD EPYC).", "PBEsol+U search for the lowest filling of the orbitals (32 atoms, 8 k-points, spin-polarised, light settings): 1.7 min on 4 vCPUs (AMD EPYC).", "HSE06 single point with band energies (32 atoms, 3×3×3 k-mesh, bands at 11 k-points, spin-polarised): 13 min on 16 vCPUs (AMD EPYC).", "Together these used 4.0 vCPU-hours."]}}